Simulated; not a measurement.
{"property": "core-level binding energies and their shifts (XPS)", "surface": "hydroxylated α-Al₂O₃(0001), with 15.3 bridging OH per nm²", "species": "AlMe (methylaluminium), adsorbed whole. Its Al is bonded to 2 O of the surface. Within the slab 1 Al–O bond opened.", "structure_from": "r²SCAN+rVV10 in our DFT code relaxed it, after a search with a learned potential. It's a structure in which the adsorbate stays whole, but not the lowest. In that functional it lies at -1.07 eV from the clean slab and the free adsorbate.", "series": ["Core levels after adsorption of AlMe on the metals, nitrides and oxides that meet in selective deposition, changing the surface"], "slab": "The slab was cut from the bulk crystal, with 4 Al–O₃–Al layers, of which the lowest is held. Each outer Al was replaced by three H. Its back is bare and relaxed. Here its cell has 50 Al, 84 O, 24 H and C in all, on 1.37 nm², which makes 0.73 of the added species per nm².", "definition": "A binding energy is the energy that takes one electron out of that atom's core shell, with the other electrons relaxed and the nuclei held, as in the main line of an X-ray photoelectron spectrum (XPS). It counts from the clean face's vacuum level, with the substrate's own lines held where they are on the clean face, as spectra are aligned in practice. A measured spectrum counts from the sample's Fermi level, and so lies several eV lower, so it's the distances between the lines here, the substrate's included, that compare with one. A shift is this line less the other, so that a positive one is a higher binding energy. Its initial-state part is the change in the depth of the shell's Kohn–Sham level without a hole, and its final-state part is the rest, which is negative where the hole is better screened. Satellites, multiplets and vibrations are left out.", "method": "Plane-wave PAW DFT in VASP 6.6.1, in r²SCAN, HSE06 and PBEsol, all on that one structure, with a cutoff of 450 eV, real-space projectors, Gaussian smearing of 0.05 eV, the Γ point, and the Coulomb kernel cut off across the vacuum. The PAW files are Al_GW, O, H and C. Each energy is the difference of two self-consistent total energies, with and without the hole (ΔSCF). The hole is spherical and has no spin, and the rest of the core is frozen. The runs have no spin. The electron leaves the slab. Our own classical correction turns the thin slab, with a hole in every cell, into a thick solid with one hole. It treats the hole as a charge in a layered dielectric (after Komsa and Pasquarello, Phys. Rev. Lett. 110, 095505, 2013), whose permittivity is the slab's own answer to a field in r²SCAN. With a hole the bands' fillings are held, with few or no empty bands, so VASP's warnings of too few bands and of their order are expected. The energy is minimised until a step gains under 3 meV, or for at most 16 steps (twice, if those still gain over 30), in PBEsol from the ground state's orbitals, and then in each other functional from the last one's. That aims at the state which grows out of the ground state, though where the hole pulls an empty level down, electrons can drift into it. Charges are Bader's, from critic2, and count the hole's own. They're only a rough guide to a shift, since a hole makes its atom's basin swell, and the border between two atoms of one element moves easily. So a species' gain of Bader electrons overstates what the hole draws from the slab, most of all where its atom is bonded to the surface. A bond here is a distance within about 0.4 Å of the sum of two covalent radii.", "scale": "The calculation gives only differences, so each functional is made to match one measured line of each element, which no shift depends on: Al 2p3/2 at 72.7 eV from the Fermi level in aluminium (as given by Preobrajenski et al., 2021), with HSE06 made to match r²SCAN on AlCl3 gas instead; C 1s at 290.84 eV in CH4 gas (as given by Wang and Chong, 2025); O 1s at 539.9 eV in H2O gas (as given by Ozaki et al., 2016). ", "known_errors": "Our lab check was on OH, water and small molecules on oxides, half of them on TiO₂. r²SCAN missed 14 measured shifts between two lines of one element in one sample by 0.30 eV on average, or 11% of their mean size (HSE06 by 0.31 eV and PBEsol by 0.29 eV), and by 1.1 at most, and had the right sign in 14 of the 14 of 0.2 eV or more. It missed 4 distances between lines of unlike elements by 0.34 eV on average, or 0.16% (HSE06 by 0.26 eV and PBEsol by 0.53 eV), and by 0.5 at most. That met our own marks. It had no case like this one, with such a species on this sort of substrate, so these values' errors may be larger. The scale of Al is set in a metallic crystal, and carries over to other materials less well. On such scales r²SCAN's binding energies of gases were off from measurements by -0.1 to +0.1 eV for Sn, -1.2 to -0.3 eV for Ti, -1.1 to -0.3 eV for Cr, +0.3 to +0.4 eV for Fe and +0.2 to +0.9 eV for Co (at most 0.3%), and no other element was tested. A distance between such a line and another element's has that error too, and shifts between like compounds should be surer. On the molecules by which we chose the PAW files, r²SCAN's shifts differed on average from those of all-electron PySCF, whose whole core relaxes, by 0.15 eV for Al (6%; 6 molecules; 0.09 eV in the final-state part alone), 0.05 eV for C (1%; 10 molecules; 0.03 eV in the final-state part alone) and 0.03 eV for O (2%; 8 molecules; 0.05 eV in the final-state part alone). In tests on a few insulators and semiconductors, a line moved by 0.03 eV on average and 0.16 at most with the holes twice as far apart, at the same coverage (21 holes, in PBEsol); by 0.03 eV on average and 0.10 at most with a thicker slab (9 holes, in PBEsol); by 0.01 eV on average and 0.08 at most with a finer k-mesh (15 holes, in PBEsol); by 0.03 eV on average and 0.13 at most with a cutoff of 600 eV and exact projectors (9 holes, in r²SCAN). Between our thin slabs of one compound, the distance of the substrate's own lines from each other varies by up to about 0.4 eV (0.7 in SrTiO₃). No shift of a surface species from a free molecule was checked against measurements, and such a one also has the error of the face's vacuum level. The lines are for this coverage, and include the field of the species in the other cells. In three PBEsol tests outside metals, a quarter of the coverage moved a line by 0.14 to 0.37 eV, or 14 to 27% of the species' change to the vacuum level. A line also depends on its structure: bonds 0.02 Å shorter moved one molecule's Hf 4f by 0.22 eV.", "substrate": {"about": "Its own lines are of a hole on one atom near the clean slab's middle, which is only 4 Å under its outermost atoms, moved by their initial-state shifts to the mean of that element's atoms there.", "binding_energy_eV": {"Al 2p3/2": {"r²SCAN": 77.52, "HSE06": 77.42, "PBEsol": 77.28}, "O 1s": {"r²SCAN": 534.24, "HSE06": 534.16, "PBEsol": 534.34}}, "standard_deviation_of_those_atoms'_levels_in_r²SCAN_eV": {"Al": 0.13, "O": 0.04}, "electronic_permittivity_in_the_slab's_middle_in_r²SCAN": 3.2, "change_of_the_vacuum_level_from_the_clean_face's_in_r²SCAN_eV": 1.38}, "lines": [{"line": "Al 2p3/2", "atom": "Al1", "which_is": "Al in AlMe, bonded to C, and to 2 O of the surface", "atoms_like_it_with_itself": 1, "bond_lengths_ang": {"C": [2.03], "surface O": [2.05, 2.05]}, "height_over_the_clean_face's_outermost_heavy_atom_ang": 1.8, "binding_energy_eV": {"r²SCAN": 76.05, "HSE06": 75.98, "PBEsol": 76.12}, "shifts": [{"from": "the substrate's own line", "eV": {"r²SCAN": -1.48, "HSE06": -1.44, "PBEsol": -1.16}, "initial-state_part_in_r²SCAN_eV": -1.04, "final-state_part_in_r²SCAN_eV": -0.44}, {"from": "free AlMe's Al bonded to C", "eV": {"r²SCAN": -4.77, "HSE06": -4.83, "PBEsol": -4.79}, "initial-state_part_in_r²SCAN_eV": -2.63, "final-state_part_in_r²SCAN_eV": -2.14}], "in_r²SCAN": {"bader_charge_without_and_with_the_hole_e": [1.1, 1.39], "species'_gain_of_bader_electrons_with_the_hole": 0.45, "correction_for_the_hole's_images_already_included_eV": 2.42}}, {"line": "C 1s", "atom": "C2", "which_is": "C in AlMe, bonded to 3 H and Al", "atoms_like_it_with_itself": 1, "bond_lengths_ang": {"H": [1.09, 1.1, 1.1], "Al": [2.03]}, "height_over_the_clean_face's_outermost_heavy_atom_ang": 2.7, "binding_energy_eV": {"r²SCAN": 286.7, "HSE06": 286.68, "PBEsol": 286.85}, "shifts": [{"from": "free AlMe's C bonded to 3 H and Al", "eV": {"r²SCAN": -2.68, "HSE06": -2.69, "PBEsol": -2.63}, "initial-state_part_in_r²SCAN_eV": -1.54, "final-state_part_in_r²SCAN_eV": -1.14}], "in_r²SCAN": {"bader_charge_without_and_with_the_hole_e": [-0.69, -1.34], "species'_gain_of_bader_electrons_with_the_hole": 0.2, "correction_for_the_hole's_images_already_included_eV": 2.52}}, {"line": "O 1s", "atom": "O3", "which_is": "surface O bonded to H and Al, and to Al of the species", "atoms_like_it_with_itself": 1, "bond_lengths_ang": {"H": [0.97], "Al": [1.86], "species Al": [2.05]}, "hydrogen_bonds": ["donated to O, 2.07 Å from the H", "accepted from O, 2.29 Å from the H"], "height_over_the_clean_face's_outermost_heavy_atom_ang": 0.4, "binding_energy_eV": {"r²SCAN": 535.36, "HSE06": 535.24, "PBEsol": 535.37}, "shifts": [{"from": "the substrate's own line", "eV": {"r²SCAN": 1.12, "HSE06": 1.09, "PBEsol": 1.03}, "initial-state_part_in_r²SCAN_eV": 0.74, "final-state_part_in_r²SCAN_eV": 0.38}], "in_r²SCAN": {"bader_charge_without_and_with_the_hole_e": [-1.53, -0.96], "correction_for_the_hole's_images_already_included_eV": 2.27}}, {"line": "Al 2p3/2", "atom": "Al4", "which_is": "surface Al bonded to 5 O", "atoms_like_it_with_itself": 1, "bond_lengths_ang": {"O": [1.81, 1.84, 1.84, 1.87, 1.92]}, "height_over_the_clean_face's_outermost_heavy_atom_ang": -1.4, "binding_energy_eV": {"r²SCAN": 77.95, "HSE06": 77.87, "PBEsol": 77.68}, "shifts": [{"from": "the substrate's own line", "eV": {"r²SCAN": 0.42, "HSE06": 0.45, "PBEsol": 0.4}, "initial-state_part_in_r²SCAN_eV": 0.29, "final-state_part_in_r²SCAN_eV": 0.13}], "in_r²SCAN": {"bader_charge_without_and_with_the_hole_e": [2.5, 2.92], "correction_for_the_hole's_images_already_included_eV": 2.14}}, {"line": "O 1s", "atom": "O5", "which_is": "surface O bonded to H and 2 Al, and to Al of the species", "atoms_like_it_with_itself": 1, "bond_lengths_ang": {"H": [0.98], "Al": [1.85, 2.03], "species Al": [2.05]}, "hydrogen_bonds": ["donated to O, 2.09 Å from the H", "donated to O, 2.02 Å from the H"], "height_over_the_clean_face's_outermost_heavy_atom_ang": 0.0, "binding_energy_eV": {"r²SCAN": 535.71, "HSE06": 535.6, "PBEsol": 535.7}, "shifts": [{"from": "the substrate's own line", "eV": {"r²SCAN": 1.47, "HSE06": 1.44, "PBEsol": 1.36}, "initial-state_part_in_r²SCAN_eV": 1.07, "final-state_part_in_r²SCAN_eV": 0.4}], "in_r²SCAN": {"bader_charge_without_and_with_the_hole_e": [-1.58, -0.99], "correction_for_the_hole's_images_already_included_eV": 2.24}}], "agreement_of_the_functionals": {"shifts_whose_sign_they_agree_on": 6, "shifts_whose_sign_they_disagree_on": 0, "their_mean_span": "0.12 eV, or 6% of the shifts' mean size"}, "clean_face's_top_atoms'_binding_energies_in_r²SCAN_eV": ["O bonded to H and 2 Al, 0.0 Å deep: 535.89", "Al bonded to 6 O, 0.9 Å deep: 77.47", "Al bonded to 6 O, 1.2 Å deep: 77.80", "O bonded to 4 Al, 2.2 Å deep: 534.48"], "structure": {"about": "In Å, with z along the outward normal. The atoms with lines are numbered, and the rest of the species and the slab's nearest atoms follow.", "cell_ang": [[12.576, 0.0, 0.0], [-6.288, 10.891, 0.0], [0.0, 0.0, 21.0]], "atoms": ["Al1 0.00 0.00 0.00", "C2 1.75 -0.49 0.91", "O3 -0.05 -1.49 -1.40", "Al4 0.09 -3.35 -3.18", "O5 0.62 0.85 -1.76", "H 2.10 -1.52 0.78", "H 1.60 -0.37 1.99", "H 2.59 0.18 0.67", "H 0.28 -2.30 -0.98", "H 1.34 1.52 -1.74", "O 0.49 -4.91 -4.00", "O 1.23 -2.13 -3.96", "O -1.48 -2.81 -3.97", "Al 1.00 -0.69 -2.71", "O -1.03 -4.02 -1.85", "O 1.44 -3.75 -1.88", "H 2.67 -1.02 -0.99", "Al -0.86 1.39 -3.05", "H -1.85 0.57 -0.92", "H 3.73 1.01 -0.98", "H -2.32 -1.61 -1.71", "H -0.63 -4.75 -1.38", "H -0.93 2.56 -0.94", "H 2.21 -3.15 -1.86", "O -0.40 -0.22 -3.93", "O -1.07 2.86 -1.85", "O -2.01 0.44 -1.91", "O 2.56 -1.17 -1.93", "Al 1.88 -5.33 -2.72", "O 2.09 0.26 -3.97", "O 0.36 2.53 -3.96", "Al -2.62 -3.77 -2.69"]}, "run_times": ["the ground state of a slab in VASP, in PBEsol and then r²SCAN and then HSE06, with its answer to a field (159 atoms): 1,618 s on 16 vCPUs (Intel Xeon).", "a core hole of a slab in VASP, in PBEsol and then r²SCAN and then HSE06, 5 runs (159 atoms): 719 to 1,525 s each on 16 vCPUs (AMD EPYC)."]}